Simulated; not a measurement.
{"formula": "Eu3Fe5O12", "space_group": "Ia-3d", "property": "the elastic constants, and the bulk, shear and Young's moduli", "method": {"name": "small strains, starting from the crystal as relaxed in PBE+D3", "program": "our DFT code", "run_in": "PBE+D3", "as_run": ["Our DFT code strained the relaxed crystal, in PBE+D3."], "in_general": "The cell is strained slightly along each independent direction, its atoms are relaxed, and the elastic constants are read from the stresses, in the ground state's own method and magnetic order. The moduli are Hill's means for a dense polycrystal at 0 K. They say how a perfect crystal gives at first, and nothing of when it yields or breaks. Our DFT code, VASP or ABINIT gives the forces and stresses, and our own scripts fit the constants to them. Outside our DFT code they also relax the atoms, and they correct VASP's stress for its cutoff.", "caveats": ["The ground state's runs didn't search the filling of the open d or f shell, so a state of lower energy, perhaps with a gap, may have been missed."]}, "notes": ["Our DFT code strained the relaxed crystal, in PBE+D3."], "structure": {"cell": {"a": 12.453}, "sites": [["Eu", "24c", 0.125, 0, 0.25], ["Fe", "16a", 0, 0, 0], ["Fe", "24d", 0.375, 0, 0.25], ["O", "96h", 0.0298, 0.0527, 0.6471]], "relaxed_in": "PBE+D3", "starting_structure": "a measured one from the Crystallography Open Database"}, "values": {"bulk_modulus_in_GPa": 133, "shear_modulus_in_GPa": 56, "Young's_modulus_in_GPa": 148}, "notes_on_the_results": {"notes": ["Elastic constants in GPa (atoms relaxed under strains of about 2%): C₁₁ = 208, C₁₂ = 95.9, C₄₄ = 56.0.", "A polycrystal, by Hill's mean: bulk modulus 133 GPa, shear modulus 56.1 GPa, Young's modulus 148 GPa, Poisson's ratio 0.32."]}, "run_times": {"this_calculation": ["Our DFT code, PBE+D3 relaxation in a fixed cell for the elastic constants, 2 runs (80 atoms, 7×7×7 k-mesh, spin-polarised): 4.1 h (9 steps) and 4.4 h (7 steps) on 32 vCPUs.", "Our DFT code, PBE+D3 relaxation in a fixed cell for the elastic constants (80 atoms, 7×7×7 k-mesh, spin-polarised, 3 steps): 14 min on 16 vCPUs (AMD EPYC).", "Together these used 277 vCPU-hours."]}}